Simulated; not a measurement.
{"formula": "LaAuO3", "space_group": "Pbcm", "property": "Seebeck coefficient against doping and temperature", "of": {"carriers": "electrons"}, "method": {"name": "Boltzmann equation at a constant relaxation time, on HSE06's bands with spin–orbit coupling, as our own script fitted them to its levels and r²SCAN's", "program": "The DFT code and BoltzTraP2 26.3.1", "known_error": "In our only tests with gaps over 1 eV in r²SCAN, on three oxides and TiCoSb, whose gaps reach 2.2 eV, it fell short of all 14 measured coefficients, typically by a third. Our checks add no k-points between the lines that a note describes, so a value can occasionally be off by several times what they show, above all where many bands cross near an edge, as in a supercell."}, "notes": ["Each mass is that of one parabolic band with as many electrons and the same conductivity or Seebeck coefficient.", "While one sign of carrier conducts, the coefficient depends on how the relaxation time changes with energy, and not on its length. The second set of values has scattering in proportion to the density of states, which in doped crystals missed measurements by more, nearly always falling short, and sometimes had the wrong sign.", "Doping only moves the Fermi level in the static crystal's bands, which is crude at 10²¹ per cm³. Phonon drag and polarons are left out, and whether the crystal can be so doped or so heated isn't calculated.", "The remaining notes are on the crystal's structure and ground state.", "In our tests on compounds of Rh, Ir, Pd, Pt or Au with oxygen or a halogen, the gap in r²SCAN was typically 30 to 50% narrower than HSE06's, which may itself be too wide."], "caution": "Some of these results are doubtful; see the notes after them.", "structure": {"cell": {"a": 4.045, "b": 13.111, "c": 5.705}, "sites": [["La", "4d", 0.235, 0.0818, 0.25], ["Au", "4d", 0.428, 0.8295, 0.25], ["O", "4c", 0.3311, 0.25, 0], ["O", "8e", 0.2438, 0.5795, 0.5061]], "relaxed_in": "r²SCAN", "starting_structure": "a measured one from the Crystallography Open Database"}, "values": {"net_doping_per_cm3": [1e+18, 1e+19, 1e+20, 1e+21], "seebeck_coefficient_microvolt_per_K": {"300 K": [-672, -474, -276, -88], "600 K": [-745, -546, -349, -161], "900 K": [-798, -600, -402, -212]}, "seebeck_coefficient_with_scattering_by_density_of_states_microvolt_per_K": {"300 K": [-655, -456, -258, -61], "600 K": [-709, -511, -312, -117], "900 K": [-765, -567, -369, -182]}, "seebeck_coefficient_by_axis_microvolt_per_K": {"a": {"300 K": [-669, -470, -272, -79], "600 K": [-726, -527, -329, -133], "900 K": [-763, -564, -366, -170]}, "b": {"300 K": [null, null, null, null], "600 K": [null, null, null, null], "900 K": [null, null, null, null]}, "c": {"300 K": [-672, -474, -276, -89], "600 K": [-747, -548, -351, -163], "900 K": [-801, -603, -405, -215]}}, "conductivity_over_relaxation_time_1e18_per_ohm_m_s": {"300 K": [0.011, 0.11, 1.1, 9.5], "600 K": [0.0088, 0.088, 0.87, 7.7], "900 K": [0.0072, 0.072, 0.72, 6.6]}, "conductivity_over_relaxation_time_by_axis_1e18_per_ohm_m_s": {"a": {"300 K": [0.0057, 0.056, 0.56, 4.7], "600 K": [0.0042, 0.042, 0.41, 3.4], "900 K": [0.003, 0.03, 0.29, 2.5]}, "b": {"300 K": [null, null, null, null], "600 K": [null, null, null, null], "900 K": [null, null, null, null]}, "c": {"300 K": [0.028, 0.28, 2.7, 24], "600 K": [0.022, 0.22, 2.2, 19], "900 K": [0.018, 0.18, 1.8, 17]}}, "fermi_level_above_the_conduction_band_bottom_eV": {"300 K": [-0.15, -0.09, -0.03, 0.07], "600 K": [-0.34, -0.23, -0.1, 0.04], "900 K": [-0.56, -0.38, -0.21, -0.01]}, "conductivity_mass_in_electron_masses": {"300 K": [2.5, 2.5, 2.6, 3.0], "600 K": [3.2, 3.2, 3.2, 3.6], "900 K": [3.9, 3.9, 3.9, 4.3]}, "seebeck_mass_in_electron_masses": {"300 K": [4.0, 4.0, 3.9, 3.1], "600 K": [3.5, 3.5, 3.5, 3.4], "900 K": [3.5, 3.5, 3.5, 3.5]}, "highest_power_factor_over_relaxation_time_1e10_W_per_m_K2_s": {"300 K": 11, "600 K": 20, "900 K": 29}, "doping_at_that_power_factor_per_cm3": {"300 K": 3e+20, "600 K": 9e+20, "900 K": 1e+21}, "seebeck_coefficient_at_that_power_factor_microvolt_per_K": {"300 K": -175, "600 K": -170, "900 K": -212}, "gap_of_these_bands_eV": 3.44}, "ground_state": {"method": "r²SCAN", "program": "dft", "energy_above_hull_meV_per_atom": 0, "magnetic_order": "none"}, "notes_on_the_results": {"notes": ["The bands are r²SCAN's, corrected by a fit to HSE06's own levels at 38 k-points. Near the edges the fit misses a point that is left out of it by about 4 meV, on average.", "The bands have a gap of 3.44 eV, against a gap of 2.20 eV in r²SCAN with spin–orbit coupling. HSE06 places f bands only roughly, so these results would be unreliable if the narrow f bands of La lay near a band edge, which this calculation doesn't tell.", "The sums count the calculated bands' states within 1.2 eV of the band edges, with BoltzTraP2's limit on the Fermi function's argument (fd._FD_XMAX) set to 60. For the second set, our script finds the mean squared velocity at each energy in bins of 0.005 meV, on up to eight randomly shifted k-meshes.", "BoltzTraP2 interpolated the bands from 945 k-points that symmetry leaves distinct, and misses further points near the edges by about 2 meV. The crystal's lattice planes lie up to 13.1 Å apart, so each k-point near a band edge was put on a line of 16 across the zone, at right angles to those planes. As a check, the sums were repeated with lines of half as many, and with a Fourier series that is smoother from one line to the next, each time with other random shifts. That changes the given tables of Seebeck coefficients and conductivities by 4% or less, with a coefficient's size taken as at least 86 μV/K and at most 500. Any that it changes by over 5%, or doesn't give, is null, as is an axis's coefficient wherever its conductivity is. So is any mass or power factor that rests on one, or itself changes by over 10%, or whose best doping isn't settled. The values along an axis are null wherever it conducts under 2% as well as the best, since the fit's errors of a few meV can exceed the bands' own dispersion along it.", "The values without an axis are for grains of all orientations side by side. It can conduct under 5% as well along b as it does at best, so the coefficient there is of little use.", "The highest power factor is sought among the dopings of 10¹⁷ to 10²¹ per cm³ that give the coefficient the carriers' own sign, and leave the Fermi level within 0.5 eV of the gap. At 900 K it is still rising at one of those limits."]}, "run_times": {"this_property": ["r²SCAN+SOC single point with band energies, 18 runs (20 atoms, 32 k-points): from 24 s (bands at 8 k-points) to 4.8 min (bands at 74 k-points) on 16 vCPUs, summing to 30 min.", "Gaussian-process model of a hybrid's correction to the bands, 3 runs: 2 s each on 4 vCPUs (Intel Xeon), summing to 6 s.", "HSE06+SOC single point with band energies, 4 runs (20 atoms, 18 k-points, light settings): from 1.8 min (bands at 9 k-points) to 2.1 min (bands at 6 k-points) on 32 vCPUs (AMD EPYC), summing to 7.7 min.", "BoltzTraP2, band interpolation and Boltzmann transport, 3 runs (20 atoms, 16 bands): from 25 s (515 irreducible k-points) to 47 s (945 irreducible k-points) on 4 vCPUs, summing to 1.8 min.", "Together these used 12 vCPU-hours."]}}